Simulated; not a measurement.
{"formula": "CdZnSe2", "space_group": "R3m", "property": "vacancy", "of": {"defect": "Zn vacancy", "charge": 0}, "method": {"name": "r²SCAN+rVV10 supercell, relaxed in a fixed cell", "program": "dft", "known_error": "In 25 pure metals the vacancy's energy was 0.3 eV from the measured one on average and up to 1.1 eV off, and five vacancies other than O's in compounds with a gap were 0.2 to 1.1 eV too low; no alloy or metallic compound was checked, and of magnetic compounds only two oxides, whose O vacancies were 0.3 and 0.9 eV too high."}, "notes": ["It is in a supercell of 64 atoms that repeats every 11.7 Å.", "In the compound the chemical potential of Zn is at most its element's, and wherever it is lower, the vacancy costs less by as much.", "This functional tends to spread holes that may really be localised, with a distortion and a deep level, and no starting structure was made to localise a single one.", "Only the neutral defect was calculated, though in a crystal with a gap a charged one may cost less.", "The remaining notes are on the crystal's structure and ground state.", "The gap in r²SCAN+rVV10 is typically 20 to 30% too narrow, by our tests."], "caution": "Some of these results are doubtful; see the notes after them.", "structure": {"cell": {"a": 4.135, "c": 20.51}, "sites": [["Cd", "3a", 0, 0, 0], ["Zn", "3a", 0, 0, 0.4974], ["Se", "3a", 0, 0, 0.1282], ["Se", "3a", 0, 0, 0.6161]], "relaxed_in": "r²SCAN+rVV10", "starting_structure": "a calculated one from the Materials Project"}, "values": {"formation_energy_with_its_atom_put_in_its_element_eV": 3.47, "the_same_with_no_atom_moved_eV": 3.81, "element_as": "hcp Zn (space group P6_3/mmc)", "change_of_net_moment_muB": 0.0}, "ground_state": {"method": "r²SCAN+rVV10", "program": "dft", "energy_above_hull_meV_per_atom": 27, "magnetic_order": "none"}, "notes_on_the_results": {"notes": ["Relaxing moves the nearest atoms: 4 Se by up to 0.34 Å inwards.", "The crystal's gap in r²SCAN+rVV10 is 1.18 eV, and the vacancy leaves 2.0 holes in the valence band or near it. Electrons or holes crowd the band of so small a cell, and an estimate of that, 0.16 eV, has been taken off the energy. Even so, the vacancy's energy can lie 0.5 eV from a lone one's.", "A learned potential (PET-OMat) gave DFT its first guess, and found no other low minimum by pushing the atoms around this vacancy. From the undistorted crystal, DFT reached the same energy. Two further starting structures for DFT had a new bond between two of the vacancy's anions. Those gave no clearly lower form. Also relaxed: the same site from a starting structure with bonded anions, 0.39 eV higher (its largest move is Se's 0.89 Å and its shortest new contact is Se–Se at 2.42 Å). A hybrid might put the form with bonded anions lowest, since a functional without exact exchange favours holes that are spread out. HSE with 34.5% exact exchange and spin–orbit coupling puts the Te–Te pair of CdTe's Cd vacancy 0.52 eV under the tetrahedral form (Kavanagh et al., arXiv:2103.00984).", "The remaining notes are on the crystal's structure and ground state.", "Another structure of this formula, one built by analogy in space group I-42d, lies 23 meV per atom below the crystal."]}, "run_times": {"this_property": ["The learned potential PET-OMat, relaxations of a supercell with a vacancy (63 atoms, 1 defect position): 25 s on 16 vCPUs (Intel Xeon).", "r²SCAN+rVV10 relaxation in a fixed cell, 5 runs (4 k-points): from 17 s (63 atoms, 5 steps) to 56 s (63 atoms, 9 steps) on 16 vCPUs (Intel Xeon), summing to 3.1 min.", "r²SCAN+rVV10 single point, 9 runs (63 atoms): from 26 s (4 k-points, spin-polarised) to 2.7 min (3×3×3 k-mesh) on 16 vCPUs (Intel Xeon), summing to 9.2 min.", "r²SCAN+rVV10 single point, 3 runs: from 6 s (4 atoms, 64 k-points) to 57 s (63 atoms, 4 k-points) on 4 vCPUs (Intel Xeon), summing to 73 s.", "Together these used 3.5 vCPU-hours.", "Its runs, timed or not, include those on the perfect crystal, but not any shared ones behind its element's energy."]}}